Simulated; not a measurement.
{"formula": "BiAm3Ru4O14", "space_group": "R-3m", "property": "Bader charges", "method": {"name": "r²SCAN, with Bader's analysis of the density", "program": "our DFT code", "known_error": "In our tests on over 100 crystals, our DFT code's and VASP's mean charges of an element differed by 0.01 e in the median, and by about 0.3 e at most, in perchlorates, where our DFT code's match a calculation with all the electrons."}, "notes": ["Sites are numbered by element in the order of the structure's list, and are given only where an element's atoms differ by 0.05 e or more.", "A Bader charge is not an oxidation state: in a salt it's usually smaller, and in an alloy it also counts how the atoms share the space.", "Our own script averages the atoms' charges, and gives any maximum of the density on a bond between two like atoms of a non-metal or metalloid to those atoms.", "Electrons between the atoms, as in an electride, count as an atom's unless the density has a maximum there.", "The values leave out spin–orbit coupling.", "The remaining notes are on the crystal's structure and ground state.", "Nearly all the compounds of Am from which the hull is built are copies of like elements' compounds, so a missing competing phase is likelier than usual.", "A partly filled 5f shell has several states in r²SCAN, and a calculation can end in one that is up to 0.1 eV per atom above the lowest, with another gap and another ranking of the magnetic orders. In our tests against measurement, r²SCAN bound trivalent americium too weakly, by about 0.8 eV for each Am atom, and tetravalent by 0.4. So it can make americium divalent where it really isn't.", "The ground state's moments on americium are the spins alone, without the orbital moments that spin–orbit coupling brings. In trivalent americium, the usual kind, the orbital moment cancels the spin, so americium may really have no moment.", "r²SCAN puts the filled 5f levels of americium too high and the empty ones too low, which can close a gap, and then makes its magnetic order unreliable.", "Without a U, r²SCAN can turn an insulating oxide or halide with moments into a metal.", "The magnetic orders were compared without spin–orbit coupling, which is strong on Ru, and can change which is lowest.", "r²SCAN can give a metal moments that are too large, or that the real one lacks, and can choose the wrong order."], "structure": {"cell": {"a": 7.344, "c": 17.617}, "sites": [["Bi", "3a", 0, 0, 0], ["Am", "9d", 0.5, 0, 0.5], ["Ru", "3b", 0, 0, 0.5], ["Ru", "9e", 0.5, 0, 0], ["O", "6c", 0, 0, 0.1284], ["O", "18h", 0.1383, 0.8617, 0.4444], ["O", "18h", 0.1378, 0.8622, 0.6933]], "relaxed_in": "r²SCAN", "starting_structure": "a guess, made by putting other elements into another crystal's structure, with its cell estimated from like compounds, by learned potentials and a fit to DFT's volumes"}, "values": {"mean_charges_e": {"Bi": 1.95, "Am": 2.14, "Ru": 1.85, "O": -1.13}, "charges_of_unlike_sites_e": {"O1": -1.29, "O2": -1.1, "O3": -1.1}, "mean_basin_volumes_Å3": {"Bi": 16.6, "Am": 16.6, "Ru": 11.3, "O": 11.6}}, "ground_state": {"method": "r²SCAN", "program": "our DFT code", "energy_above_hull_meV_per_atom": 8, "magnetic_order": "ferrimagnetic"}, "notes_on_the_results": {"notes": ["The remaining notes are on the crystal's structure and ground state.", "Spin–orbit coupling takes the ground state's density of states at the Fermi level from 0.29 to 0.36 per eV per atom."]}, "run_times": {"this_property": ["Our DFT code, r²SCAN single point with Bader charges (22 atoms, 7×7×7 k-mesh, spin-polarised): 1.9 min on 16 vCPUs (Intel Xeon)."]}}